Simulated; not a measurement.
{"formula": "VRhPtZn", "space_group": "P4mm", "property": "electric field gradients and quadrupole couplings", "method": {"name": "r²SCAN", "program": "dft", "known_error": "These runs use the DFT code's usual PAW data, as the ground state did."}, "notes": ["The gradients are for atoms at rest. Vzz is the tensor's principal value of largest size. A coupling is the size of eQVzz/h, for the isotope's tabulated quadrupole moment Q (Stone, IAEA, INDC(NDS)-0833, 2021).", "Spin–orbit coupling is left out, which can move the gradients at and beside Pt. In our tests it moved some heavy elements' by next to nothing, and Bi's in Bi₂Se₃ by over half.", "We haven't compared a gradient at Pt with measurement, so the known error doesn't cover it.", "The gradients are those of the magnetic state, whose order, uneven filling of the orbitals or slight distortion can give a site a gradient or an asymmetry that the structure's symmetry forbids. Where it makes a site's atoms differ, the largest is given. An NQR line leaves out the hyperfine field of that order, which would split it.", "The remaining notes are on the crystal's structure and ground state.", "r²SCAN can give a metal moments that are too large, or that the real one lacks, and can choose the wrong order."], "caution": "Some of these results are doubtful; see the notes after them.", "structure": {"cell": {"a": 2.807, "c": 7.033}, "sites": [["V", "1a", 0, 0, 0], ["Rh", "1b", 0.5, 0.5, 0.2319], ["Pt", "1b", 0.5, 0.5, 0.7392], ["Zn", "1a", 0, 0, 0.4806]], "relaxed_in": "r²SCAN", "starting_structure": "a calculated one from the Alexandria database"}, "values": {"sites": {"V": {"Vzz_1e21_V_per_m2": 0.7, "asymmetry": 0.0, "isotope": "51V", "quadrupole_coupling_size_MHz": 0.881, "highest_NQR_line_MHz": 0.189}, "Rh": {"Vzz_1e21_V_per_m2": 5.18, "asymmetry": 0.0}, "Pt": {"Vzz_1e21_V_per_m2": 9.4, "asymmetry": 0.0, "Vzz_axis": "along c"}, "Zn": {"Vzz_1e21_V_per_m2": -0.97, "asymmetry": 0.0, "isotope": "67Zn", "quadrupole_coupling_size_MHz": 2.87, "highest_NQR_line_MHz": 0.86}}}, "ground_state": {"method": "r²SCAN", "program": "dft", "energy_above_hull_meV_per_atom": 34, "magnetic_order": "antiferromagnetic"}, "notes_on_the_results": {"notes": ["By Löwdin's projections in the DFT code, Pt's d orbitals hold 9.08 electrons, and dxy + dx²−y² − (dxz + dyz)/2 − dz² is −0.05, with z along the axis of Vzz. These counts move charge from anions to cations, so they compare only between sites with like neighbours, and to about 0.03 electron. A positive imbalance makes Vzz more positive, but uneven p orbitals, which aren't counted, often outweigh it.", "The gradient at Pt is what is left of large parts that cancel.", "At V, Rh and Zn, a coarser mesh of k-points may change the gradient by up to a quarter, or by 0.04 × 10²¹ V/m² where it is small."]}, "run_times": {"this_property": ["r²SCAN single point with electric field gradients (8 atoms, 3,528 k-points, spin-polarised): 84 s on 16 vCPUs (Intel Xeon).", "r²SCAN single point with electric field gradients on a coarser k-mesh as a check (8 atoms, 1,734 k-points, spin-polarised): 2.5 min on 4 vCPUs (Intel Xeon).", "r²SCAN single point (8 atoms, 2,304 k-points, spin-polarised): 90 s on 16 vCPUs (AMD EPYC).", "Together these used 56 vCPU-minutes."]}}